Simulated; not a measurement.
{"formula": "Sr3W2N6", "space_group": "I4/mmm", "property": "band gap", "method": {"name": "HSE06, without phonons or spin–orbit coupling, but for the values that name the coupling", "program": "dft", "known_error": "In our tests HSE06 closed several narrow gaps, of up to 0.3 eV, and an optical one of 0.75 eV. A zero can also be false where the real crystal has a lower symmetry."}, "notes": ["The calculation keeps the crystal's symmetry, so it could miss a gap that needs orbitals or charges to order, or atoms to pair."], "structure": {"cell": {"a": 3.948, "c": 20.959}, "sites": [["Sr", "2a", 0, 0, 0], ["Sr", "4e", 0, 0, 0.1828], ["W", "4e", 0, 0, 0.3955], ["N", "4e", 0, 0, 0.3091], ["N", "8g", 0, 0.5, 0.0861]], "relaxed_in": "r²SCAN", "starting_structure": "a guess, made by putting other elements into another crystal's structure, and relaxing or resizing it with learned potentials"}, "values": {"band_gap_eV": 0.0, "band_gap_with_spin_orbit_eV": 0.0}, "ground_state": {"method": "r²SCAN", "program": "dft", "energy_above_hull_meV_per_atom": 0, "band_gap_eV": 0.0, "band_gap_with_spin_orbit_eV": 0.0, "magnetic_order": "none"}, "notes_on_the_results": {"notes": ["When HSE06 is made self-consistent with spin–orbit coupling, there is still no gap.", "The remaining notes are on the crystal's structure and ground state.", "The crystal's relaxation began in space group Fmm2 with 11 atoms in the primitive cell, and ended within 0.03 Å of the higher symmetry of space group I4/mmm."]}, "run_times": {"this_property": ["HSE06 single point with band energies (11 atoms, 135 k-points, bands at 7 k-points): 3.3 min on 16 vCPUs (AMD EPYC).", "HSE06 single point (11 atoms, 135 k-points): 59 s on 16 vCPUs (AMD EPYC).", "r²SCAN+SOC single point with band energies (11 atoms, 243 k-points, with a search for the band edges over many further k-points): 38 s on 16 vCPUs (AMD EPYC).", "HSE06+SOC single point with band energies (11 atoms, 135 k-points, bands at 2 k-points): 23 min on 16 vCPUs (AMD EPYC).", "Together these used 7.5 vCPU-hours."]}}